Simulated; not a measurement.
{"formula": "SiAs4Se8", "space_group": "F-43m", "property": "band gap under pressure", "method": {"name": "r²SCAN+rVV10, from cells of slightly less and more volume with the shape and atoms relaxed, at 0 K", "program": "dft", "known_error": "In our tests of r²SCAN on nine mostly stiff crystals without moments, the gap's dE/d ln V was on average 1.0 eV from the measured one and its dE/dP 7 meV per GPa, though a soft crystal's error per GPa can be many times that."}, "caution": "Some of these results are doubtful; see the notes after them.", "values": {"gap_slope_with_pressure_meV_per_GPa": 4.0, "gap_slope_with_log_volume_eV": -0.16, "least_direct_gap_slope_with_log_volume_eV": -0.57, "hydrostatic_bulk_modulus_GPa": 41.0}, "structure": {"cell": {"a": 10.911}, "sites": [["Si", "4a", 0, 0, 0], ["As", "16e", 0.3853, 0.3853, 0.3853], ["Se", "16e", 0.1207, 0.1207, 0.1207], ["Se", "16e", 0.6193, 0.6193, 0.6193]], "relaxed_in": "r²SCAN+rVV10", "starting_structure": "a calculated one from the Open Quantum Materials Database"}, "ground_state": {"method": "r²SCAN+rVV10", "program": "dft", "energy_above_hull_meV_per_atom": 49, "band_gap_eV": 0.7, "magnetic_order": "none"}, "notes_on_the_results": {"notes": ["With 2% less and more volume (steps of 0.02 in ln V), and the shape and atoms relaxed, the pressure changes by +0.86 and −0.78 GPa, which is a bulk modulus of 41.0 GPa.", "The r²SCAN+rVV10 gap changes by +2 meV when squeezed and by −4 meV when stretched, so dE/d ln V is −0.16 eV and dE/dP is 4.0 meV per GPa.", "The least direct gap changes by +10 meV when squeezed and by −13 meV when stretched, so its dE/d ln V is −0.57 eV and its dE/dP is 13.9 meV per GPa.", "A slope of under 1 eV in the volume is within the method's error, so even its sign is unsure.", "The remaining notes are on the crystal's structure and ground state.", "At its size, the gap in r²SCAN+rVV10 is typically 20 to 40% too narrow, by our tests, and can be under half the real one."]}, "run_times": {"this_property": ["r²SCAN+rVV10 relaxation in a fixed cell, 3 runs (13 atoms, 5×5×5 k-mesh): from 9 s (1 step) to 19 s (5 steps) on 16 vCPUs (AMD EPYC), summing to 42 s.", "r²SCAN+rVV10 single point with band energies, 3 runs (13 atoms, 4×4×4 k-mesh, bands at 10 k-points): 13 to 16 s each on 4 vCPUs (AMD EPYC), summing to 45 s.", "Together these used 14 vCPU-minutes."]}}